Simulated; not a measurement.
{"formula": "Zr0.75Th0.25Ge2", "space_group": "Cmcm", "property": "random alloy", "of": {"alloy": "Zr1-xThxGe2", "x": 0.25}, "method": {"name": "r²SCAN on a special quasirandom cell of 60 atoms, at 0 K and without the entropy of mixing", "program": "The DFT code, and icet 4.0 for the arrangement", "known_error": "We have no test on such alloys, and in our tests on eight alloys of two metals, the mixing energy missed the measured or fitted one by 17 meV per atom on average, and by 48 in Cu–Au."}, "notes": ["Neither end member was found to have moments, and the cell was calculated without spin.", "The distances are means over each shared site's 10 nearest atoms.", "The formation energy is relative to fcc Th, ω-Zr (lower in r²SCAN than its usual form) and diamond Ge.", "Thorium has no stable isotope, so this crystal is radioactive."], "structure": {"cell": {"a": 3.912, "b": 15.7, "c": 3.843}, "sites": [[{"Zr": 0.75, "Th": 0.25}, "4c", 0, 0.1067, 0.25], ["Ge", "4c", 0, 0.4448, 0.25], ["Ge", "4c", 0, 0.7497, 0.25]], "relaxed_in": "r²SCAN", "starting_structure": "one between the relaxed ZrGe2 and ThGe2, both begun in the structure of ZrGe2, which is a measured one from the Crystallography Open Database"}, "values": {"mixing_energy_meV_per_atom": 50.2, "interaction_parameter_eV_per_shared_site": 0.803, "formation_energy_eV_per_atom": -0.581, "density_g_per_cm3": 7.64, "volume_Å3_per_atom": 19.67, "volume_above_vegards_law_percent": 0.8, "mean_nearest_neighbour_distances_Å": {"Zr–Ge": 2.95, "Th–Ge": 3.05}}, "ground_state": {"method": "r²SCAN", "program": "dft", "energy_above_hull_meV_per_atom": 56}, "notes_on_the_results": {"notes": ["By a learned potential, ThGe2 would distort in this structure and gain 9 meV per atom. Its energy and volume leave that out, while the alloy's cell was free to distort, so the mixing energy may be too low, and the departure from Vegard's law may be the distortion's.", "Among measured and predicted phases the hull is of ZrGe2 (Cmcm) and ThGe2 (Cmmm), and lies 6 meV per atom below the end members in this structure, from which the mixing energy is taken.", "The mixing energy takes the end members on the cell's own k-points, and would be 50.2 meV per atom with them on their usual meshes. In our tests on small cells of metals, the k-points left errors of up to 4 meV per atom in the mixing energy.", "The structure is the supercell's average, in ZrGe2's symmetry, and the atoms lie up to 0.25 Å from its sites. A learned potential took the relaxation's first steps, and DFT finished it."]}, "run_times": {"this_property": ["r²SCAN single point, 5 runs (6 atoms): from 6 s (270 k-points, light settings) to 12 s (800 k-points) on 4 vCPUs (AMD EPYC), summing to 43 s.", "r²SCAN relaxation (6 atoms, 360 k-points, 6 steps): 14 s on 4 vCPUs (AMD EPYC).", "r²SCAN single point with band energies, 2 runs (6 atoms, 432 k-points): 8 s (bands at 302 k-points) and 11 s (bands at 1,074 k-points) on 16 vCPUs (AMD EPYC).", "r²SCAN single point with band energies, 2 runs (6 atoms, 432 k-points): 6 s (bands at 24 k-points) and 6 s (bands at 18 k-points) on 4 vCPUs (AMD EPYC).", "The learned potential PET-MAD, first guess at the structure, which DFT may not use (6 atoms): 13 s on 4 vCPUs (AMD EPYC).", "r²SCAN single point, 7 runs (6 atoms): from 8 s (64 k-points, spin-polarised) to 20 s (800 k-points) on 4 vCPUs (AMD EPYC), summing to 96 s.", "r²SCAN single point (60 atoms, 80 k-points): 3.0 min on 16 vCPUs (AMD EPYC).", "r²SCAN relaxation, 2 runs (6 atoms, 5 steps): 10 s (100 k-points) and 17 s (270 k-points) on 4 vCPUs (AMD EPYC).", "r²SCAN relaxation (60 atoms, 36 k-points, 5 steps): 3.6 min on 16 vCPUs (AMD EPYC).", "r²SCAN single point with band energies (6 atoms, 320 k-points, bands at 274 k-points): 8 s on 16 vCPUs (AMD EPYC).", "The learned potential PET-MAD, relaxations of the shaken end members, with the choice of their supercell, 2 runs: 84 s (60 atoms) and 1.7 min (90 atoms) on 4 vCPUs (AMD EPYC).", "HSE06 single point with band energies, 2 runs (6 atoms, bands at 12 k-points): 22 s (100 k-points) and 23 s (189 k-points) on 16 vCPUs (AMD EPYC).", "icet and the learned potential PET-MAD, search for a special quasirandom structure, and its relaxation to start DFT from (60 atoms): 52 s on 4 vCPUs (AMD EPYC).", "Together these used 2.6 vCPU-hours.", "Its runs, timed or not, include those on its pure end members."]}}